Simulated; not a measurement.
{"formula": "Pd5InSi", "space_group": "P4/mmm", "property": "optical response and colour of a metal", "method": {"name": "r²SCAN", "program": "dft", "known_error": "In our tests on 21 metals, its reflectance near 633 nm missed the measured one by 4 percentage points in the median, but by 19 to 28 in copper, TiN and AuAl₂, and in an earlier test by 38 in VN."}, "notes": ["The spectrum is that of independent particles, without local fields or spin–orbit coupling. The free electrons' damping isn't calculated, but taken as 0.1 eV. The transitions between bands are smeared by 0.1 eV, and their lifetimes, which would smooth peaks and dips, are left out.", "A reflectance is a flat surface's at normal incidence, and the colour is that of its mirror reflection in daylight. They and ε are means over polarisations. The film is free-standing and has that mean ε, and the sunlight is AM1.5G. The sphere is far smaller than the wavelength, and a value for a range is a mean over photon energy.", "The lowest plasmon is taken as the first energy at which ε₁ rises through zero with an ε₂ under 2, or under 5 if that zero is sharp."], "structure": {"cell": {"a": 3.974, "c": 6.938}, "sites": [["Pd", "1a", 0, 0, 0], ["Pd", "4i", 0, 0.5, 0.2965], ["In", "1c", 0.5, 0.5, 0], ["Si", "1b", 0, 0, 0.5]], "relaxed_in": "r²SCAN", "starting_structure": "a calculated one, made by putting other elements into a structure from the Materials Project or the Crystallography Open Database and relaxing it with the learned potential PET-OMat"}, "values": {"unscreened_plasma_energy_of_free_electrons_eV": 5.27, "least_unscreened_plasma_energy_over_polarisations_eV": 5.2, "polarisation_of_plasmon_and_onset": "none, as they are those of the mean ε", "lowest_plasmon_eV": null, "interband_onset_eV": null, "reflectance_percent": {"450 nm": 58, "550 nm": 63, "633 nm": 64, "650 nm": 63}, "permittivity_at_633_nm": {"ε1": -7.4, "ε2": 28}, "interband_ε2": {"0.5 eV": 23, "0.75 eV": 27, "1 eV": 43, "1.25 eV": 23, "1.5 eV": 22, "2 eV": 26, "3 eV": 9.5, "5 eV": 4.8}, "plasmonic_quality_−ε1/ε2_at_633_nm": 0.27, "colour_CIELAB": {"L*": 84, "a*": -1, "b*": 4, "C*": 4}, "sunlight_absorbed_by_an_opaque_piece_percent": 37, "daylight_through_a_10_nm_film_percent": 21, "width_of_hyperbolic_range_eV": 0.0, "absorption_of_a_small_sphere_in_water_um2_per_um3": {"400 to 700 nm": 17, "700 to 1350 nm": 5.0}, "mean_interband_ε2_from_800_to_2500_nm": 28}, "ground_state": {"method": "r²SCAN", "program": "dft", "energy_above_hull_meV_per_atom": 0, "magnetic_order": "none"}, "notes_on_the_results": {"notes": ["The free electrons' plasma energy is 5.27 eV (5.2 across c and 5.4 along c). The mean ε₁ first rises through zero at 1.44 eV, but with an ε₂ of 22 that is too damped to count as a plasmon. The mean ε has no plasmon up to 24 eV.", "Up to 8 eV, the mean ε₂ of the transitions between bands has local peaks of 43 at 1.0 eV and 30 at 1.8 eV. It is already over 1 at 0.3 eV, the lowest energy that is looked at, so no onset is given.", "The absorption of a small sphere of it in water has no strong, clear peak between 0.5 and 5 eV, but rises to 85 μm² per μm³ by 5 eV. The sphere's plasmon needs ε₁ near −3.5 and a small ε₂.", "From 1.32 eV to 1.59 eV, ε₁ is negative for one polarisation and positive for another, and that is the widest of several such stretches. But to count as hyperbolic it has to be larger in size than ε₂ in both, and no such range is 0.05 eV wide. Within that stretch it comes nearest at 1.52 eV, where ε is 5.7 + 27i across c and −4.2 + 17i along c."]}, "run_times": {"this_property": ["r²SCAN single point with independent-particle optics (7 atoms, 512 k-points, 59 empty bands, k·p interpolation between the k-points): 6.9 min on 4 vCPUs (AMD EPYC)."]}}